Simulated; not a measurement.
{"formula": "RhV3S6", "space_group": "P-1", "property": "electric field gradients and quadrupole couplings", "method": {"name": "r²SCAN", "program": "dft", "known_error": "In our tests on 74 crystals, none a known magnet or with a U, 83 quadrupole couplings lay typically 10% from the measured ones, but small ones can be far off, and in four salts with nearly degenerate d orbitals Fe's Mössbauer splittings were mostly 1.6 to 3 times too large."}, "notes": ["The gradients are for atoms at rest. Vzz is the tensor's principal value of largest size. A coupling is the size of eQVzz/h, for the isotope's tabulated quadrupole moment Q (Stone, IAEA, INDC(NDS)-0833, 2021). A site's number counts its element's sites in the structure's order.", "The gradients are those of the magnetic state, whose order, uneven filling of the orbitals or slight distortion can give a site a gradient or an asymmetry that the structure's symmetry forbids. Where it makes a site's atoms differ, the largest is given. An NQR line leaves out the hyperfine field of that order, which would split it.", "The remaining notes are on the crystal's structure and ground state.", "r²SCAN can give a metal moments that are too large, or that the real one lacks, and can choose the wrong order."], "caution": "Some of these results are doubtful; see the notes after them.", "values": {"sites": {"Rh": {"Vzz_1e21_V_per_m2": 1.52, "asymmetry": 0.48}, "V1": {"Vzz_1e21_V_per_m2": -3.74, "asymmetry": 0.23, "Vzz_axis": "at 74° to its shortest bond (to S)", "isotope": "51V", "quadrupole_coupling_size_MHz": 4.7, "highest_NQR_line_MHz": 1.0}, "V2": {"Vzz_1e21_V_per_m2": 3.06, "asymmetry": 0.49, "Vzz_axis": "at 51° to its shortest bond (to S)", "isotope": "51V", "quadrupole_coupling_size_MHz": 3.85, "highest_NQR_line_MHz": 0.803}, "S1": {"Vzz_1e21_V_per_m2": 7.95, "asymmetry": 0.13, "isotope": "33S", "quadrupole_coupling_size_MHz": 13.3, "highest_NQR_line_MHz": 6.69}, "S2": {"Vzz_1e21_V_per_m2": 7.58, "asymmetry": 0.23, "isotope": "33S", "quadrupole_coupling_size_MHz": 12.7, "highest_NQR_line_MHz": 6.42}, "S3": {"Vzz_1e21_V_per_m2": 7.7, "asymmetry": 0.16, "isotope": "33S", "quadrupole_coupling_size_MHz": 12.9, "highest_NQR_line_MHz": 6.49}}}, "structure": {"cell": {"a": 5.844, "b": 5.91, "c": 6.522, "alpha": 90.22, "beta": 116.41, "gamma": 120.05}, "sites": [["Rh", "1a", 0, 0, 0], ["V", "1g", 0, 0.5, 0.5], ["V", "2i", 0.3513, 0.1745, 0.5157], ["S", "2i", 0.1584, 0.9132, 0.7462], ["S", "2i", 0.1577, 0.7457, 0.2449], ["S", "2i", 0.4986, 0.5899, 0.7507]], "relaxed_in": "r²SCAN", "starting_structure": "a calculated one from the Alexandria database"}, "ground_state": {"method": "r²SCAN", "program": "dft", "energy_above_hull_meV_per_atom": 40, "magnetic_order": "antiferromagnetic"}, "notes_on_the_results": {"notes": ["By Löwdin's projections, V1's d orbitals hold 3.74 electrons, and dxy + dx²−y² − (dxz + dyz)/2 − dz² is −0.30, with z along the axis of Vzz; V2's d orbitals hold 3.72 electrons, and dxy + dx²−y² − (dxz + dyz)/2 − dz² is +0.28, with z along the axis of Vzz. These counts move charge from anions to cations, so they compare only between sites with like neighbours, and to about 0.03 electron. A positive imbalance makes Vzz more positive, but uneven p orbitals, which aren't counted, often outweigh it.", "At Rh, S1, S2 and S3, a coarser mesh of k-points may change the gradient by up to a quarter, or by 0.04 × 10²¹ V/m² where it is small.", "The remaining notes are on the crystal's structure and ground state.", "The ground state's bands, in r²SCAN, touch or overlap only slightly, and that functional can close a real gap."]}, "run_times": {"this_property": ["r²SCAN single point with electric field gradients, 2 runs (20 atoms, spin-polarised): 2.2 min (320 k-points) and 4.5 min (640 k-points) on 16 vCPUs (AMD EPYC).", "r²SCAN single point (20 atoms, 352 k-points, spin-polarised): 3.6 min on 16 vCPUs (AMD EPYC).", "Together these used 2.8 vCPU-hours."]}}